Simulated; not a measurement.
{"formula": "Y2Ti2O7", "space_group": "Fd-3m", "property": "relaxed structure and ground state", "method": {"name": "LAK", "program": "VASP 6.6.1", "in_general": "The crystal is relaxed with density functional theory in VASP, a plane-wave PAW code, using LAK, a meta-GGA functional, with spin. DFT starts from a learned potential's guess (PET-MAD or PET-OMat) where that lies near the starting structure, and from the starting structure too where the guess goes far. A few collinear magnetic orders are tried wherever a moment survives, and the relaxation keeps the starting symmetry unless such an order lowers it. All this is at 0 K, for perfectly ordered crystals, without zero-point energy, spin–orbit coupling, a Hubbard U or long-range dispersion forces. VASP gives the energies, forces and stresses, and our own optimiser moves the atoms and the cell, with the stress corrected for the finite cutoff."}, "structure": {"origin_choice": 2, "cell": {"a": 10.174}, "sites": [["Y", "16c", 0, 0, 0], ["Ti", "16d", 0.5, 0.5, 0.5], ["O", "8a", 0.125, 0.125, 0.125], ["O", "48f", 0.4208, 0.125, 0.125]], "relaxed_in": "LAK", "starting_structure": "a measured one from the Crystallography Open Database", "before_relaxation": {"space_group": "Fd-3m", "origin_choice": 2, "cell": {"a": 10.099}, "sites": [["Y", "16c", 0, 0, 0], ["Ti", "16d", 0.5, 0.5, 0.5], ["O", "8a", 0.125, 0.125, 0.125], ["O", "48f", 0.4247, 0.125, 0.125]]}}, "values": {"volume_Å3_per_atom": 11.97, "density_g_per_cm3": 4.86, "formation_energy_eV_per_atom": -3.658, "band_gap_eV": 3.37, "least_direct_gap_eV": 3.42, "magnetic_order": "none"}, "measured": ["Measured at 293 K: a = 10.099 Å (Chtoun et al., European Journal of Solid State and Inorganic Chemistry 34, 553, 1997; COD 4030878). The relaxed volume is 2.2% larger. In the measured cell, the relaxed fractional coordinates put every atom within 0.04 Å of its measured place."], "notes_on_the_results": {"notes": ["Relaxed Y₂Ti₂O₇: space group Fd-3m, 22 atoms in the primitive cell, 11.97 Å³ per atom, 4.86 g/cm³", "Neighbours: Y has 8 O (2 at 2.20 and 6 at 2.50 Å, the nearest two 180° apart). Ti has 6 O at 1.97 Å [TiO₆ octahedron, angles 84 to 96°]. O1 has 4 Y at 2.20 Å. O2 has 2 Ti at 1.97 Å (132° apart) and 2 Y at 2.50 Å. The shortest Y–Y distance is 3.60 Å, Y–Ti 3.60 Å and Ti–Ti 3.60 Å.", "Formation energy: −3.658 eV per atom, from hcp Y (space group P6_3/mmc, ferromagnetic in LAK, unlike the real metal), ω-Ti (space group P6/mmm, ferrimagnetic in LAK, unlike the real metal; LAK puts this form 16 meV per atom lower than hcp Ti) and O₂ molecules.", "Magnetism: no moments survive from a start with parallel spins.", "Band gap (LAK): 3.37 eV, indirect, from X to Γ. The least direct gap is 3.42 eV, at Γ."]}, "run_times": {"this_calculation": ["VASP, LAK single point, 2 runs (22 atoms): 5.0 min (3×3×3 k-mesh, spin-polarised, light settings) and 5.3 min (5×5×5 k-mesh) on 4 vCPUs (AMD EPYC).", "The learned potential PET-OMat, finite-difference Hessian to precondition DFT's relaxation (22 atoms): 9 s on 4 vCPUs (AMD EPYC).", "VASP, LAK relaxation (22 atoms, 3×3×3 k-mesh, 3 steps): 8.3 min on 4 vCPUs (AMD EPYC).", "VASP, LAK single point with band energies (22 atoms, 4×4×4 k-mesh, bands at 26 k-points): 14 min on 4 vCPUs (AMD EPYC).", "Together these used 2.2 vCPU-hours."]}}